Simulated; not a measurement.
{"material": "amorphous Sb₃₅Ge₂₆Se₃₉", "nominal_atomic_percent": {"Ge": 26.0, "Sb": 35.0, "Se": 39.0}, "how_its_cells_were_made": "A learned potential (a NEP) cooled 6 melts of about 100 atoms (starting temperature 1200 K) at 0.7 K/ps, under 0.3 GPa, and another, PET-MAD, annealed them. VASP, in r²SCAN+rVV10 without spin, then relaxed each glass's atoms and volume at 0 K. The melts were cooled under a load, which was chosen to bring six trial glasses near their measured densities. So fast a quench leaves more disorder than a real glass has, and the composition may really crystallise or unmix.", "cell": "Number 6 of 6. One cell's values scatter about the glass's.", "atoms_in_the_cell": {"Ge": 27, "Sb": 36, "Se": 40}, "structure": {"method": "A learned potential's quench, last relaxed in r²SCAN+rVV10 by our DFT code.", "cubic_cell_side_angstrom": 14.402, "positions_angstrom": {"Ge": [[3.69, 10.06, 2.52], [8.73, 8.9, 9.78], [10.24, 3.86, 1.59], [13.25, 10.16, 11.77], [4.94, 4.15, 5.62], [13.12, 9.81, 7.33], [5.62, 10.69, 4.92], [13.03, 8.59, 3.13], [6.87, 5.4, 9.81], [3.69, 14.16, 14.03], [0.76, 13.05, 7.36], [1.56, 7.33, 8.26], [3.85, 0.9, 5.65], [10.2, 12.2, 9.92], [3.9, 6.67, 8.56], [6.32, 14.22, 8.14], [4.63, 11.37, 11.91], [2.8, 8.48, 0.72], [6.61, 12.02, 10.66], [1.21, 10.14, 11.06], [0.97, 9.73, 8.58], [4.63, 8.9, 11.67], [1.71, 2.16, 11.52], [1.26, 12.3, 3.87], [7.8, 7.15, 11.28], [12.48, 10.48, 14.16], [7.99, 10.28, 7.81]], "Sb": [[9.35, 3.37, 8.47], [13.88, 2.87, 6.29], [5.42, 3.39, 13.02], [10.72, 6.25, 4.88], [11.56, 12.98, 0.16], [14.36, 5.76, 9.76], [2.75, 3.4, 0.45], [14.31, 0.6, 12.84], [8.8, 10.77, 11.64], [10.34, 3.45, 5.16], [10.09, 6.23, 12.48], [14.11, 0.33, 9.24], [12.44, 7.71, 10.83], [8.39, 5.91, 7.62], [13.38, 4.59, 13.48], [9.26, 9.56, 2.04], [11.98, 6.07, 2.27], [4.17, 1.26, 1.79], [1.35, 12.87, 14.16], [12.16, 2.72, 11.67], [4.19, 1.12, 11.76], [10.76, 7.84, 8.38], [11.1, 4.84, 10.12], [8.8, 0.24, 2.33], [6.11, 7.41, 3.29], [9.57, 2.11, 12.86], [0.01, 2.42, 0.69], [12.62, 2.38, 3.75], [7.97, 0.59, 6.14], [12.83, 5.59, 6.79], [1.54, 4.81, 12.12], [7.14, 0.23, 10.7], [0.94, 6.61, 5.72], [2.24, 8.09, 12.47], [2.85, 5.31, 2.65], [12.49, 12.49, 2.89]], "Se": [[6.48, 8.2, 13.01], [9.77, 0.13, 10.16], [10.7, 14.12, 4.07], [6.12, 10.07, 2.42], [11.09, 9.9, 3.91], [12.35, 1.24, 7.56], [6.88, 13.76, 4.23], [8.58, 3.2, 3.24], [3.66, 8.87, 4.58], [7.64, 9.32, 5.67], [12.53, 12.14, 10.59], [6.02, 11.68, 8.29], [7.62, 3.26, 10.67], [14.12, 10.17, 1.53], [4.5, 4.87, 9.96], [10.98, 1.65, 0.75], [0.38, 13.93, 2.12], [4.58, 6.76, 1.13], [0.05, 9.02, 5.2], [8.72, 4.36, 14.02], [10.79, 8.8, 0.04], [6.38, 2.01, 0.64], [1.07, 7.04, 1.44], [6.72, 2.94, 6.66], [13.95, 4.63, 3.16], [9.8, 11.82, 7.57], [5.08, 8.65, 9.33], [5.52, 4.44, 3.35], [13.1, 12.12, 6.59], [8.49, 7.02, 2.13], [5.05, 6.41, 6.46], [9.07, 12.52, 0.61], [1.38, 2.27, 9.11], [3.51, 12.38, 2.87], [2.42, 11.37, 7.6], [5.22, 12.24, 14.04], [1.43, 14.36, 5.42], [2.45, 12.25, 11.28], [2.81, 3.25, 5.88], [4.05, 0.41, 8.09]]}}, "density": {"method": "The volume that VASP's r²SCAN+rVV10 gave after the learned potential's quench.", "known_error": "It was about 4% under the measured density in 32 chalcogenide glasses and films.", "g_per_cm3": 5.28}, "thermal_conductivity": {"method": "Calculated by the harmonic theory of Allen and Feldman, in r²SCAN+rVV10 without spin, by our plane-wave PAW DFT code. That relaxed the cell's atoms again at its volume, to 0.003 eV/Å, and found its force constants by perturbation theory, at 300 eV and Γ. They were interpolated to 4×4×4 wavevectors. The long-ranged forces of the Born charges are left out in this cell, where the filled and empty levels at that k-point, which may be a defect's, lie within 0.5 eV, and the levels there are smeared by 0.05 eV. A mode's diffusivity sums its couplings to the others by the heat flux, and we gave that sum's delta function a Gaussian's standard deviation of 0.36 meV, which is four spacings of the lower half of the modes. The modes have Bose–Einstein statistics, and the structure is frozen at every temperature. Anharmonicity, the long free paths of sound waves, any electrons' heat and a film's interfaces are left out.", "known_error": "It usually reads low, and it failed its check on changes. For about 35 chalcogenide glasses and films at room temperature, it gave a median of about 0.75 of the measured value, and 0.6 to 1.15 for eight in ten. Most bulk selenides read about 0.7, as did Ge₂Sb₂Te₅, the best-measured film, while one laboratory's films and two Te-rich glasses mostly read high. It followed the changes among bulk Ge–Ga–Se glasses, but among like tellurides it did worse than assuming none. Other temperatures are unchecked, and many such glasses soften or crystallise below 600 K.", "at_300_k_w_per_m_k": 0.169, "along_x_y_and_z_at_300_k_w_per_m_k": [0.166, 0.177, 0.163], "by_temperature_w_per_m_k": {"100 K": 0.156, "150 K": 0.163, "200 K": 0.166, "250 K": 0.168, "300 K": 0.169, "400 K": 0.17, "500 K": 0.17, "600 K": 0.17}}, "run_times": ["r²SCAN+rVV10 relaxation, perturbation theory and Allen–Feldman sums in our DFT code (103 atoms): 982 s on 16 vCPUs (AMD EPYC)."]}